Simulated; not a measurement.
{"material": "amorphous SiO₂/largely crystalline HfO₂ with an oxide layer of 50% Lu and 50% Pa", "family": "dipole layers between amorphous silica and largely crystalline hafnia", "design": {"dopant": "Lu", "codopant": "Pa", "share": 50}, "added_cations_1e14_per_cm2": {"Lu": 3.63, "Pa": 3.63}, "method": "Learned potentials made this structure. NEP89 quenched the two films, and PET-MAD relaxed them, and then, with every mass set to 25 u, melted the middle of the stack at 5000 K, held it at 3200 K for 4.5 ps, cooled it to 1400 K in 9 ps and then to 100 K, and relaxed it. r²SCAN at 500 eV (PAW, Γ point, dipole correction) then relaxed it for up to 12 steps, towards 0.12 eV/Å. Atoms tagged 0 stayed where the potentials put them, and those tagged 2 moved as one body. The undoped stacks' and crystalline oxides' values were calculated beforehand in the DFT code, with the same PAW files. A threshold shift is the vacuum step of a blank, which is the same stack with a layer of HfO₂, less this stack's.", "check_against_measurements": "This method missed its check: for six elements, differences between mean shifts were 0.32 V off, where 0.25 was allowed and predicting no change gives 0.44. That supports a large change's direction, and not its size. The other quantities are unchecked. No measured shift was compared for Lu. No measured shift was compared for Pa.", "limits": "There is no silicon channel, gate metal or fixed charge, and the layer was put at the interface by hand. The potentials have no explicit long-range electrostatics. PET-MAD's energies favour large dipoles more than r²SCAN's do, so it probably exaggerates differences between layers. The slab's free faces can set its gap. The melt's height is fixed by an assumed volume for each oxide, which the added thickness mostly repeats.", "note": "This is one small glass. Its step scatters from glass to glass by 0.6 to 1.2 V, depending on the layer, so only the mean of many is a prediction. A state's shares are as the DFT code divides it among the atoms, and another division would give other shares.", "zero_of_the_shifts": "The blank only adds HfO₂ to HfO₂, which should shift nothing, yet its vacuum step lies 0.26 ± 0.05 V from that of the stack with no layer, for an unknown cause. So the zero of these shifts is unsure by about that much, and those from the blank were mostly more negative than the measured ones.", "threshold_shift_of_all_cells_V": {"mean": 0.011, "standard_error": 0.061, "cells": 128, "mean_from_the_stack_with_no_layer": 0.276}, "r2SCAN": {"vacuum_step_hafnia_less_silica_eV": -2.082, "slab_gap_eV": 3.056, "highest_filled_state_shares": {"Si": 0.01, "O": 0.92, "Hf": 0.04, "Pa": 0.01, "Lu": 0.03}, "lowest_empty_state_shares": {"Si": 0.0, "O": 0.12, "Hf": 0.0, "Pa": 0.88, "Lu": 0.0}, "threshold_shift_V": 0.241, "largest_force_left_eV_per_angstrom": 0.118, "dopants": {"Lu": {"effective_coordination_number": 5.09, "oxygen_bond_angstrom": 2.208, "share_of_its_oxygens_on_Si": 0.4, "share_of_its_oxygens_on_Hf": 0.65}, "Pa": {"effective_coordination_number": 5.64, "oxygen_bond_angstrom": 2.189, "share_of_its_oxygens_on_Si": 0.3, "share_of_its_oxygens_on_Hf": 0.5}}, "Si_O_Si_bridges": 41, "oxygens_on_one_Si": 14, "O_O_bonds": 0}, "structure_from_the_learned_potentials": {"cell_angstrom": [10.5, 10.5, 30.0], "elements": "Si O O O O Si Si O O O Si O Si O O Si Si O Si Si O O O O O O O Si O O Si O O O O O O O Si O Si Si O O Si O Si O O O O Si O O O O Si O O O Si O O Si O O Si O O Si Si Si O O O O Hf O O Hf Hf O O O O O Hf O O O O O Hf O O O Hf O O O O O O Hf O O Hf Hf Hf O O O O O Hf O O Hf Hf Hf O O Hf O O Hf O O O O Hf Hf O O Hf O Hf O Hf Hf O Hf Hf O Pa O O Lu Lu O O O O Pa O O O O O O Pa Lu Pa O O Lu O O", "tags": "111110100100100011010101010011010011110010011010100100100001111001011011112111211211121112121122212211112122121221111112222221212122112222122222111111111111111111111111", "positions_angstrom": [[10.066, 2.647, 12.533], [4.527, 7.355, 12.233], [9.619, 9.527, 12.347], [4.99, 0.646, 11.866], [6.421, 6.829, 14.027], [1.683, 9.349, 6.183], [9.167, 6.853, 9.883], [3.358, 4.165, 8.778], [4.925, 0.256, 5.94], [8.335, 7.999, 10.648], [9.61, 0.079, 6.367], [5.833, 0.377, 8.407], [3.602, 1.359, 11.629], [0.012, 7.313, 9.059], [5.95, 8.423, 5.611], [5.747, 9.278, 8.677], [8.332, 1.602, 10.225], [2.48, 0.264, 11.97], [7.364, 8.308, 6.455], [6.467, 0.921, 12.454], [2.105, 6.207, 8.026], [0.805, 6.159, 13.191], [8.967, 1.576, 6.189], [7.121, 5.201, 20.972], [4.511, 8.769, 7.732], [5.6, 8.597, 10.126], [7.072, 8.589, 8.038], [4.584, 9.181, 6.137], [8.394, 10.487, 10.101], [7.151, 9.943, 12.33], [1.116, 0.447, 8.488], [3.366, 2.434, 12.827], [8.209, 4.13, 6.879], [3.106, 8.949, 5.46], [1.42, 8.45, 12.105], [1.687, 5.461, 10.595], [7.125, 1.919, 11.297], [6.559, 4.529, 15.992], [8.014, 2.541, 7.111], [8.266, 6.064, 8.779], [6.825, 0.669, 17.806], [0.682, 6.831, 7.654], [0.907, 7.991, 6.576], [0.314, 9.891, 15.133], [8.354, 9.455, 11.355], [1.533, 2.036, 8.473], [2.17, 2.249, 13.934], [8.243, 2.182, 8.683], [0.52, 3.88, 12.137], [2.145, 10.183, 7.495], [6.48, 2.259, 6.703], [1.969, 9.532, 11.067], [10.131, 0.107, 7.924], [10.202, 5.732, 6.998], [9.658, 2.06, 11.057], [7.892, 6.78, 6.286], [8.597, 5.654, 7.23], [3.987, 2.076, 7.513], [8.492, 9.428, 6.047], [9.672, 5.907, 11.099], [0.564, 5.417, 11.761], [3.981, 6.367, 9.861], [0.693, 1.817, 13.425], [5.31, 1.259, 7.144], [0.48, 10.253, 5.489], [3.504, 1.971, 10.151], [3.064, 2.584, 8.711], [1.072, 10.257, 9.941], [4.744, 8.992, 14.313], [2.675, 5.5, 9.346], [4.324, 7.722, 10.678], [4.921, 7.473, 13.819], [8.742, 3.54, 17.215], [4.054, 10.434, 20.891], [1.887, 9.26, 22.727], [7.079, 0.06, 20.968], [6.992, 3.931, 18.279], [7.284, 2.508, 19.952], [8.886, 9.26, 22.725], [0.869, 1.055, 16.481], [1.738, 6.048, 20.27], [3.638, 8.933, 24.539], [0.01, 7.471, 19.913], [1.755, 4.323, 19.175], [10.496, 5.196, 20.927], [1.883, 1.287, 22.525], [3.239, 3.214, 18.122], [0.845, 3.179, 16.774], [8.638, 8.464, 14.83], [5.386, 4.008, 22.725], [2.299, 7.102, 18.606], [8.887, 4.012, 22.728], [5.602, 9.278, 20.282], [10.26, 2.481, 19.824], [3.636, 1.241, 24.479], [0.136, 6.493, 24.49], [3.638, 10.372, 23.009], [5.902, 5.628, 18.455], [7.137, 6.492, 24.485], [1.888, 4.011, 22.724], [8.816, 7.91, 17.324], [5.074, 3.265, 18.99], [3.66, 9.319, 16.882], [5.219, 1.807, 20.424], [0.139, 3.682, 24.538], [2.004, 1.438, 18.327], [5.386, 7.787, 24.115], [0.136, 10.374, 23.01], [10.254, 4.055, 18.42], [7.135, 3.682, 24.54], [3.311, 2.409, 20.395], [0.136, 8.935, 24.538], [8.884, 1.288, 22.528], [4.633, 7.84, 19.395], [5.501, 6.176, 20.29], [6.337, 1.445, 14.002], [0.285, 5.731, 17.408], [8.76, 1.13, 20.329], [8.788, 6.547, 20.435], [8.886, 7.788, 24.116], [8.888, 6.539, 22.531], [3.638, 6.491, 24.487], [5.386, 2.536, 24.115], [5.384, 1.287, 22.529], [0.136, 1.241, 24.482], [1.503, 1.531, 20.277], [7.135, 8.933, 24.54], [9.378, 1.237, 16.014], [5.384, 6.535, 22.532], [0.103, 0.155, 20.853], [8.887, 2.536, 24.114], [1.886, 7.789, 24.119], [4.112, 2.511, 16.47], [7.027, 7.753, 20.445], [0.137, 5.126, 23.016], [5.388, 9.258, 22.723], [3.638, 5.125, 23.014], [7.137, 1.24, 24.486], [8.91, 9.765, 16.398], [7.137, 5.123, 23.013], [1.885, 6.539, 22.534], [1.887, 2.536, 24.111], [7.138, 10.374, 23.012], [3.636, 3.682, 24.539], [0.906, 5.24, 15.466], [4.004, 6.453, 14.783], [2.476, 1.098, 15.064], [0.428, 7.918, 17.882], [4.658, 0.188, 15.472], [3.645, 5.501, 20.864], [0.169, 10.013, 17.593], [5.939, 7.581, 16.636], [6.674, 2.133, 17.207], [0.135, 8.36, 13.785], [8.616, 5.216, 18.954], [3.146, 8.771, 10.306], [5.597, 0.349, 18.87], [1.273, 7.338, 15.642], [2.308, 3.774, 14.56], [6.782, 10.223, 16.485], [3.914, 7.344, 17.124], [4.452, 4.283, 15.33], [7.604, 6.642, 15.798], [8.252, 0.28, 18.508], [8.878, 2.986, 13.52], [7.904, 2.671, 15.329], [9.317, 5.644, 15.034], [3.345, 5.035, 16.974]]}, "structure_after_r2SCAN": {"cell_angstrom": [10.5, 10.5, 30.0], "elements": "Si O O O O Si Si O O O Si O Si O O Si Si O Si Si O O O O O O O Si O O Si O O O O O O O Si O Si Si O O Si O Si O O O O Si O O O O Si O O O Si O O Si O O Si O O Si Si Si O O O O Hf O O Hf Hf O O O O O Hf O O O O O Hf O O O Hf O O O O O O Hf O O Hf Hf Hf O O O O O Hf O O Hf Hf Hf O O Hf O O Hf O O O O Hf Hf O O Hf O Hf O Hf Hf O Hf Hf O Pa O O Lu Lu O O O O Pa O O O O O O Pa Lu Pa O O Lu O O", "tags": "111110100100100011010101010011010011110010011010100100100001111001011011112111211211121112121122212211112122121221111112222221212122112222122222111111111111111111111111", "positions_angstrom": [[10.053, 2.61, 12.378], [4.461, 7.25, 12.112], [9.67, 9.441, 12.192], [5.029, 0.551, 11.753], [6.411, 6.809, 13.847], [1.683, 9.349, 6.183], [9.157, 6.858, 9.869], [3.358, 4.165, 8.778], [4.925, 0.256, 5.94], [8.259, 7.959, 10.62], [9.61, 0.079, 6.367], [5.833, 0.377, 8.407], [3.652, 1.293, 11.566], [0.012, 7.313, 9.059], [5.95, 8.423, 5.611], [5.747, 9.278, 8.677], [8.295, 1.541, 10.165], [2.527, 0.215, 11.923], [7.364, 8.308, 6.455], [6.471, 0.92, 12.366], [2.105, 6.207, 8.026], [0.761, 6.033, 13.175], [8.967, 1.576, 6.189], [6.801, 5.112, 20.531], [4.511, 8.769, 7.732], [5.578, 8.615, 10.129], [7.072, 8.589, 8.038], [4.584, 9.181, 6.137], [8.29, 10.429, 10.02], [7.225, 9.978, 12.339], [1.116, 0.447, 8.488], [3.437, 2.358, 12.785], [8.209, 4.13, 6.879], [3.106, 8.949, 5.46], [1.463, 8.42, 12.137], [1.738, 5.553, 10.627], [7.104, 1.923, 11.221], [6.434, 4.457, 15.799], [8.014, 2.541, 7.111], [8.266, 6.064, 8.779], [6.573, 0.616, 17.48], [0.682, 6.831, 7.654], [0.907, 7.991, 6.576], [0.246, 9.781, 14.978], [8.342, 9.428, 11.29], [1.533, 2.036, 8.473], [2.132, 2.204, 13.771], [8.243, 2.182, 8.683], [0.515, 3.796, 11.87], [2.145, 10.183, 7.495], [6.48, 2.259, 6.703], [1.961, 9.488, 11.042], [10.131, 0.107, 7.924], [10.202, 5.732, 6.998], [9.65, 1.91, 10.974], [7.892, 6.78, 6.286], [8.597, 5.654, 7.23], [3.987, 2.076, 7.513], [8.492, 9.428, 6.047], [9.677, 5.938, 11.1], [0.559, 5.369, 11.708], [4.027, 6.345, 9.751], [0.664, 1.763, 13.253], [5.31, 1.259, 7.144], [0.48, 10.253, 5.489], [3.53, 1.953, 10.126], [3.064, 2.584, 8.711], [1.06, 10.242, 9.938], [4.697, 8.983, 14.066], [2.675, 5.5, 9.346], [4.303, 7.692, 10.581], [4.917, 7.45, 13.652], [8.52, 3.29, 17.17], [3.641, 10.325, 20.476], [1.552, 9.135, 22.31], [6.772, -0.026, 20.567], [6.658, 3.888, 17.945], [7.021, 2.426, 19.627], [8.55, 9.135, 22.308], [0.678, 1.012, 16.179], [1.436, 5.986, 19.89], [3.302, 8.809, 24.123], [-0.255, 7.438, 19.638], [1.501, 4.26, 18.868], [10.08, 5.06, 20.399], [1.548, 1.162, 22.108], [2.964, 3.191, 17.837], [0.607, 3.186, 16.512], [8.557, 8.384, 14.638], [5.051, 3.883, 22.309], [2.099, 7.088, 18.36], [8.552, 3.887, 22.312], [5.265, 9.226, 19.927], [10.115, 2.306, 19.499], [3.301, 1.116, 24.063], [-0.2, 6.368, 24.073], [3.303, 10.248, 22.592], [5.364, 5.556, 18.04], [6.801, 6.367, 24.068], [1.552, 3.886, 22.307], [8.646, 7.95, 17.154], [4.808, 3.235, 18.733], [3.512, 9.231, 16.6], [4.96, 1.739, 20.06], [-0.196, 3.557, 24.122], [1.86, 1.382, 17.922], [5.051, 7.662, 23.699], [-0.2, 10.25, 22.593], [9.919, 4.059, 18.317], [6.8, 3.557, 24.124], [3.02, 2.307, 20.044], [-0.2, 8.81, 24.122], [8.549, 1.163, 22.112], [4.36, 7.782, 19.038], [5.171, 6.101, 19.914], [6.283, 1.519, 13.87], [0.024, 5.704, 17.293], [8.517, 1.062, 19.959], [8.458, 6.572, 20.003], [8.55, 7.663, 23.699], [8.552, 6.414, 22.114], [3.302, 6.366, 24.071], [5.05, 2.411, 23.698], [5.049, 1.162, 22.112], [-0.199, 1.116, 24.065], [1.312, 1.239, 19.867], [6.799, 8.808, 24.123], [9.201, 1.172, 15.664], [5.049, 6.41, 22.115], [-0.208, -0.019, 20.482], [8.551, 2.411, 23.698], [1.55, 7.664, 23.702], [3.933, 2.573, 16.211], [6.7, 7.696, 20.089], [-0.199, 5.002, 22.599], [5.052, 9.133, 22.306], [3.302, 5.0, 22.597], [6.802, 1.116, 24.069], [8.71, 9.755, 16.15], [6.802, 4.999, 22.597], [1.55, 6.414, 22.118], [1.551, 2.412, 23.694], [6.802, 10.25, 22.595], [3.301, 3.558, 24.122], [0.823, 5.134, 15.431], [3.998, 6.448, 14.632], [2.377, 1.049, 14.902], [0.274, 7.938, 17.615], [4.503, 0.133, 15.242], [3.332, 5.424, 20.495], [-0.045, 10.068, 17.402], [5.855, 7.553, 16.409], [6.398, 2.07, 16.883], [0.056, 8.228, 13.669], [8.182, 5.344, 18.441], [3.09, 8.705, 10.232], [5.312, 0.292, 18.503], [1.202, 7.261, 15.56], [2.185, 3.746, 14.308], [6.59, 10.161, 16.17], [3.792, 7.259, 16.857], [4.312, 4.237, 15.021], [7.522, 6.592, 15.662], [7.993, 0.216, 18.169], [8.89, 3.036, 13.357], [7.793, 2.69, 15.107], [9.193, 5.584, 14.937], [2.959, 5.006, 16.583]]}, "run_times": ["melt and quench of 2 cells with the learned potential PET-MAD, 64 runs (168 atoms): 2,762 to 5,632 s each on 4 vCPUs (AMD EPYC, Intel Xeon).", "r²SCAN relaxation, 128 runs (168 atoms): 359 to 2,607 s each on 16 vCPUs (AMD EPYC, Intel Xeon).", "HSE06 single point, 4 runs (168 atoms): 468 to 1,078 s each on 16 vCPUs (AMD EPYC, Intel Xeon)."]}